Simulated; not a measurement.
{"fragment": "cyclo[CH(SiCl2)CHCHCHCH]", "formula": "SiC5H5Cl2", "face": "C54-TiSi₂(131)", "about": "Part of a network of reactions for the thermal atomic layer deposition of TiSi2 on itself. The slab was cut from the crystal at rev-vdW-DF2's lattice (a = 4.805, b = 8.267, c = 8.541 Å), and is 7.5 Å thick, with its lowest 50% of atoms held and Si and Ti outermost. In rev-vdW-DF2 its surface energy is 10% above that of the lowest face that was tried, (111), at chemical potentials midway between those of the film's equilibria with its two neighbouring solids. In rev-vdW-DF2's tests of this slab with Cl, CO and an adatom, a finer k-mesh than the energies' moved an energy of adsorption by up to 0.01 eV (0.8%), a wider cell (where the site was the same) by 0.008 eV (0.5%), and more held layers by 0.01 eV (0.7%), where the percentages are of those energies' mean size. By rev-vdW-DF2's static energies this ending would take up more Si even at the film's Si-poor limit, so a lone fragment here binds to a face that would probably be partly covered. The film is taken to be this form of the crystal, though it may grow in another, or be amorphous.", "method": "Plane-wave PAW DFT. rev-vdW-DF2 made the structures and vibrations, from starts that learned potentials proposed, and r²SCAN+rVV10, optB88-vdW and RPBE are single points on those structures. optB88-vdW is close kin to rev-vdW-DF2, so their agreement shows little, and RPBE has no dispersion, so it binds large fragments too weakly. A star marks what is adsorbed. Each fragment is alone in its cell on a clean face, where a film that grows is crowded and rough. Energies are electronic, with no zero-point energy unless they say so. The slab is Ti24Si48, with its lowest 36 atoms held, in a cell of 1.11 nm² by 25 Å, with a dipole correction. Its k-mesh is 2×2 shifted for structures and 3×3 shifted for energies, which are extrapolated from a Gaussian smearing of 0.2 eV. Each energy had a search for lower electronic states. rev-vdW-DF2's also tested for a magnet, and the other methods have spin only where it found one. Free molecules and solids were relaxed in rev-vdW-DF2 too, in cells and meshes of their own, and each method has one cutoff for them and the slab. Atoms count as bonded within 1.22 times the sum of their covalent radii plus 0.1 Å, and hollows of different stacking aren't told apart. Wavenumbers are with the slab held still, so by the reduced mass the stretch of a bond to one of its atoms is too low, by up to about half where that atom is much the lighter.", "search": "The learned potential PET-MAD relaxed 112 starts, which were made by docking it at random sites. It then tried 96 changes to the lowest. Another learned potential relaxed 144 more starts. DFT relaxed 4 of the proposed structures.", "known_errors": ["Against 9 binding energies of H, O and small molecules on Ru, Rh and Ir, derived from measurements, the mean absolute error was 0.33 eV (29% of the mean size) in rev-vdW-DF2, 0.49 (43%) in r²SCAN+rVV10, 0.33 (29%) in optB88-vdW and 0.29 (25%) in RPBE. In rev-vdW-DF2, all of them were too strong. RPBE's error is mostly that of NH₃ and two alkanes, which it binds too weakly or not at all. In rev-vdW-DF2, 7 differences between them of over 0.2 eV (0.61 on average) were 25% off, and 100% had the right sign. So rev-vdW-DF2 missed our pass mark (0.2 eV and 25%, with differences under 50% off and 85% right in sign). Trends between faces are barely tested. No measured case had a halogen, a precursor or a large ligand, or was on Mo or a compound.", "A random 75 early fragments were searched again, about three times as hard and from another seed. In rev-vdW-DF2 that found a state over 0.1 eV lower (3% of a mean formation energy) in 6 of them, by at most 0.8 eV. The larger ones among them had had about 50 to 65 starts on PET-MAD, where later ones have 112."], "first_starts_that_became_something_else_on_PET-MAD": {"cyclo[CH(SiCl)CHCHCHCH]* + Cl*": 21, "cyclo[CH(Si)CHCHCHCH]* + 2 Cl*": 7, "(Cp)* + SiCl* + Cl*": 3, "[CH]1[CH][CH]2[Si][CH]2[CH]1* + 2 Cl*": 2, "others": 6}, "formation_energy_eV": {"reaction": "2 HCl(g) + SiH4(g) + 5 CH4(g) → cyclo[CH(SiCl2)CHCHCHCH]* + 10.5 H2(g)", "rev-vdW-DF2": 1.46, "r²SCAN+rVV10": 2.15, "optB88-vdW": 1.47, "RPBE": 4.24, "range": "2.78 eV, 119% of their mean size (0.69 eV without RPBE)", "signs": "agree"}, "in_rev-vdW-DF2": {"bonded": "Si to 1 Si and 2 Ti; Cl to 1 Ti; C to 1 Si; C to 2 Ti; C to 1 Ti", "bonds_to_the_slab_Å": {"Si2–Ti(s)": [2.52, 3.12], "Si2–Si(s)": [2.86], "Cl3–Ti(s)": [2.42], "C6–Si(s)": [1.97], "C8–Ti(s)": [2.42, 2.5], "C10–Ti(s)": [2.23]}, "own_bonds_Å": {"Cl1–Si2": 2.12, "Si2–Cl3": 2.36, "Si2–C4": 1.94, "C4–C6": 1.57, "C6–C8": 1.53, "C8–C10": 1.45, "C4–C12": 1.5, "C10–C12": 1.39}, "bader_charge_e": -1.6, "bader_charges_e": {"Cl1": -0.75, "Si2": 1.41, "Cl3": -0.68, "C4": -0.59, "C6": -0.58, "C8": -0.34, "C10": -0.19, "C12": -0.1}, "work_function_eV": {"clean": 4.38, "with_it": 4.5}, "d_band_centre_of_the_bonded_atoms_when_clean_eV": 1.09, "largest_move_of_a_slab_atom_Å": 0.17, "poses_and_their_eV_above_it_on_the_structures_mesh": [["Si to 1 Si and 2 Ti; Cl to 1 Ti; C to 1 Si; C to 2 Ti; C to 1 Ti", 0.0], ["Cl to 1 Ti; Si to 1 Si and 2 Ti; C to 1 Si (×2)", 0.34], ["Cl to 1 Ti; Si to 1 Si; C to 1 Ti (×4)", 0.57]], "structure_Å": "Cl1 0.00 0.00 3.27; Si2 -1.43 0.44 1.76; Cl3 -1.85 2.66 2.44; C4 -3.04 -0.37 2.49; H5 -2.82 -0.54 3.56; C6 -3.28 -1.73 1.75; H7 -2.72 -2.57 2.19; C8 -4.80 -1.90 1.67; H9 -5.27 -2.85 1.94; C10 -5.37 -0.67 2.17; H11 -6.44 -0.48 2.29; C12 -4.38 0.29 2.39; H13 -4.58 1.31 2.73; Ti(s) -0.78 0.11 -0.65; Ti(s) -1.76 3.02 0.05; Si(s) -2.75 -1.29 -0.10; Ti(s) -4.53 -3.10 -0.50; Ti(s) -5.40 -0.28 -0.03"}, "doubts": ["Some of these results are doubtful; see the notes after them."], "notes_on_the_results": {"doubts": ["In DFT 1 of its 4 starts didn't stay whole, and the lowest of those became cyclo[CH(SiCl)CHCHCHCH]* + Cl*, so this minimum may be a high and short-lived one, whose energy is no guide to how strongly the face binds it."]}, "run_times": ["a search for a fragment's poses with the learned potential PET-MAD (85 atoms): 680 s on 16 vCPUs (Intel Xeon).", "relaxations with a learned potential, and not DFT (85 atoms): 27 s on one shared H100.", "rev-vdW-DF2 relaxation of a slab, 5 runs (72 to 85 atoms): 31 to 233 s each on 16 vCPUs (AMD EPYC, Intel Xeon).", "rev-vdW-DF2 single point on a slab, with a search for lower electronic states, 3 runs (72 to 85 atoms): 14 to 344 s each on 16 vCPUs (AMD EPYC).", "r²SCAN+rVV10 single point on a slab, with a search for lower electronic states, 2 runs (72 to 85 atoms): 104 to 120 s each on 16 vCPUs (AMD EPYC).", "optB88-vdW single point on a slab, with a search for lower electronic states, 2 runs (72 to 85 atoms): 31 to 120 s each on 16 vCPUs (AMD EPYC, Intel Xeon).", "RPBE single point on a slab, with a search for lower electronic states, 2 runs (72 to 85 atoms): 26 to 40 s each on 16 vCPUs (Intel Xeon).", "rev-vdW-DF2 force constants of an adsorbate by finite differences in the DFT code, 3 runs (85 atoms): 425 to 646 s each on 16 vCPUs (Intel Xeon)."]}